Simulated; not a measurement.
{"formula": "Bi2Ge3Te6", "space_group": "R3m", "property": "surface energy and work function", "of": {"face": "(0 1 -1 5)", "terminations": ["half a plane of Ge, with Ge at 0.21 Å, Te at 0.59 Å, Te at 1.01 Å, Bi at 1.27 Å and Te at 1.36 Å beneath it as cut", "half a plane of Ge, with Te at 0.38 Å, Te at 0.80 Å, Bi at 1.06 Å and Ge at 1.37 Å beneath it as cut"]}, "method": {"name": "r²SCAN+rVV10 on a slab", "program": "dft", "known_error": "In our r²SCAN tests, work functions were 0.2 eV too low on average and up to 0.7 (37 faces of 16 crystals), and five elements' mean surface energies within 21% of measurement; compounds' are untested."}, "notes": ["The surface stress is rough: in our test on one face of a metal, it went from 0.8 to 1.9 N/m with the mesh and the thickness.", "Layers, chains or molecules can stay where the learned potential left them, with forces under the limit, so the outer atoms' moves are unsure.", "The cut leaves half of one plane on each side, and a face that ends in a whole plane can have very different values.", "The cut breaks 8.4 Ge–Te (2.81 to 3.29 Å) and 4.2 Bi–Te (3.04 to 3.25 Å) bonds per nm², for the two new faces together.", "The slab's two sides differ, so its energy and stress are their means, and any pair of numbers is in the order of the terminations.", "The slab is bare and stoichiometric. A learned potential (PET-OMat) chose its cut and starting positions, from which r²SCAN+rVV10 relaxed it, with its middle held. A reconstruction may have been missed, and no other thickness was tried.", "The values leave out spin–orbit coupling.", "The remaining notes are on the crystal's structure and ground state.", "A real form can lie above another if it is made at high pressure or temperature. DFT can also misrank two forms, as r²SCAN puts rutile above anatase, and hcp Co above bcc."], "caution": "The crystal's structure or ground state is in some doubt; see the notes after the results.", "structure": {"cell": {"a": 4.242, "c": 64.659}, "sites": [["Bi", "3a", 0, 0, 0], ["Bi", "3a", 0, 0, 0.2679], ["Ge", "3a", 0, 0, 0.4504], ["Ge", "3a", 0, 0, 0.5398], ["Ge", "3a", 0, 0, 0.7281], ["Te", "3a", 0, 0, 0.0831], ["Te", "3a", 0, 0, 0.185], ["Te", "3a", 0, 0, 0.3615], ["Te", "3a", 0, 0, 0.6343], ["Te", "3a", 0, 0, 0.8051], ["Te", "3a", 0, 0, 0.9067]], "relaxed_in": "r²SCAN+rVV10", "starting_structure": "a calculated one from the Materials Project", "slab": {"atoms": 66, "thickness_A": 10.6, "surface_cell": {"a": 8.48, "b": 22.51, "gamma": 84.6}}}, "values": {"mean_surface_energy_J_per_m2": 0.45, "work_function_eV": [4.63, 4.62], "mean_tensile_surface_stress_averaged_over_directions_N_per_m": 0.4, "outer_atoms_move_out_from_slab_middle_A": [{"Ge": -0.31}, {"Ge": -0.47}]}, "ground_state": {"method": "r²SCAN+rVV10", "program": "dft", "energy_above_hull_meV_per_atom": 58, "magnetic_order": "none"}, "notes_on_the_results": {"notes": ["Another cut of this face gives 0.42 J/m², as the mean of its two sides.", "The remaining notes are on the crystal's structure and ground state.", "Another structure of this formula, one built by analogy with a form of Ge₃As₂Te₆, in space group R-3m, lies 15 meV per atom below the crystal.", "The ground state's bands, in r²SCAN+rVV10, touch or overlap only slightly, and that functional can close a real gap."]}, "run_times": {"this_property": ["The learned potential PET-OMat, first guess at the structure, which DFT may not use (11 atoms): 10 s on 4 vCPUs (Intel Xeon).", "The learned potential PET-OMat, screening and relaxations of candidate slabs, 3 runs (at most 112 atoms): from 67 s (1 face) to 4.6 min (15 faces) on 16 vCPUs, summing to 7.1 min.", "r²SCAN+rVV10 relaxation in a fixed cell, 6 runs (cell with vacuum): from 51 s (11 atoms, 81 k-points, 4 steps) to 93 min (66 atoms, 10 k-points, 8 steps) on 16 vCPUs (AMD EPYC), summing to 3.1 h.", "r²SCAN+rVV10 single point, 9 runs: from 20 s (11 atoms, 169 k-points, cell with vacuum) to 10 min (22 atoms, 399 k-points) on 16 vCPUs (AMD EPYC), summing to 32 min.", "r²SCAN+rVV10 single point (66 atoms, 21 k-points, cell with vacuum): 15 min on 32 vCPUs (AMD EPYC).", "r²SCAN+rVV10 single point with band energies (11 atoms, 169 k-points, bands at 16 k-points, cell with vacuum): 19 s on 16 vCPUs (AMD EPYC).", "Together these used 69 vCPU-hours.", "These runs were for 6 cuts of its faces together."]}}